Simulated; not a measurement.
{"formula": "Mn2Al3", "space_group": "P4_132", "property": "relaxed structure and formation energy", "method": {"name": "r²SCAN", "program": "dft", "known_error": "On magnetic metals in our tests, it missed measured formation enthalpies by 0.08 eV per atom and volumes by 2% on average."}, "notes": ["A learned potential took the relaxation's first steps, and DFT finished it. No distortion of lower symmetry was looked for, except any that an order of spins or orbitals brings, so the crystal may be unstable against one.", "The hull is built from a list of measured and predicted phases of these elements, in the same method. Most of those were relaxed by a learned potential and then loosely by DFT, which in a few left the potential's cell as it was.", "In our tests the cohesive energies of 22 transition metals missed by 0.4 eV per atom on average, and a compound carries its elements' errors in proportion.", "The states at the Fermi level are averaged over about 0.1 eV.", "The formation energy is relative to antiferromagnetic δ-Mn (lower in r²SCAN than its usual form) and fcc Al.", "r²SCAN can give a metal moments that are too large, or that the real one lacks, and can choose the wrong order."], "caution": "Some of these results are doubtful; see the notes after them.", "structure": {"cell": {"a": 6.538}, "sites": [["Mn", "8c", 0.0638, 0.0638, 0.0638], ["Al", "12d", 0.125, 0.2011, 0.4511]], "relaxed_in": "r²SCAN", "before_relaxation": {"source": "a calculated one from the Materials Project", "space_group": "P4_132", "cell": {"a": 6.333}, "sites": [["Mn", "8c", 0.0714, 0.0714, 0.0714], ["Al", "12d", 0.125, 0.2041, 0.4541]]}}, "values": {"formation_energy_eV_per_atom": -0.199, "energy_above_hull_meV_per_atom": 92, "cohesive_energy_eV_per_atom": 3.65, "band_gap_eV": 0.0, "states_at_fermi_level_per_eV_per_atom": 0.42, "unenhanced_sommerfeld_coefficient_mJ_per_K2_per_mol_of_atoms": 0.98, "density_g_per_cm3": 4.54, "volume_Å3_per_atom": 13.97, "magnetic_order": "antiferromagnetic", "kind_of_order_is_decided_in_this_method": true, "net_moment_μB_per_formula_unit": 0.0, "dimensions_of_bonding": 3, "is_polar": false, "nearest_neighbours_Å": {"Mn–Mn": 2.45, "Mn–Al": 2.68}, "neighbours": {"Mn": "3 Mn at 2.45 Å and 9 Al (3 at 2.68, 3 at 2.72 and 3 at 2.77 Å) [distorted icosahedron]", "Al": "6 Mn (2 at 2.68, 2 at 2.72 and 2 at 2.77 Å) and 6 Al (4 at 2.73 and 2 at 2.78 Å)"}, "lowest_mixture_of_other_formulas": [{"formula": "Mn3Al5", "space_group": "I4/mmm", "share_of_atoms": 0.8, "formation_energy_eV_per_atom": -0.283, "structure_is_from": "Alexandria"}, {"formula": "MnAl", "space_group": "P4/mmm", "share_of_atoms": 0.2, "formation_energy_eV_per_atom": -0.324, "structure_is_from": "the Materials Project"}], "energy_above_that_mixture_meV_per_atom": 92}, "measured": ["Measured on Mn2Al3 (phase not stated): band gap 0 eV (metallic, no gap).", "Measured on Mn2Al3 (phase not stated): formation enthalpy -15.3 kcal/mol (298 K).", "Measured on Mn2Al3 (phase not stated): formation enthalpy -0.133 eV/atom (298 K)."], "notes_on_the_results": {"notes": ["Another structure of this formula, one built by analogy with a form of Ni₂Al₃, in space group P-3m1, lies 11 meV per atom above the crystal.", "In its magnetic order, a distortion strains the crystal by up to 0.9% and shifts atoms by up to 0.04 Å, which is averaged out in the structure that is given."]}, "run_times": {"relaxation_and_ground_state": ["r²SCAN single point, 6 runs (20 atoms, spin-polarised): from 27 s to 70 s (both of those: 128 k-points, light settings) on 4 vCPUs, summing to 5.1 min.", "r²SCAN single point, 28 runs (spin-polarised): from 12 s (20 atoms, 108 k-points, light settings) to 3.0 min (40 atoms, 54 k-points, light settings) on 16 vCPUs, summing to 21 min.", "r²SCAN relaxation, 6 runs (spin-polarised): from 62 s (20 atoms, 256 k-points, 5 steps) to 5.0 min (20 atoms, 128 k-points, 9 steps) on 16 vCPUs, summing to 19 min.", "r²SCAN single point with band energies (40 atoms, 160 k-points, bands at 102 k-points, spin-polarised): 3.3 min on 16 vCPUs (AMD EPYC).", "Together these used 12 vCPU-hours."]}}